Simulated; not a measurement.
{"formula": "CuCo(PO4)2", "space_group": "P2_1/m", "property": "effective masses", "method": {"name": "r²SCAN+U without spin–orbit coupling or phonons, as the bare bands' conductivity masses, averaged over each edge's carriers at 300 K", "program": "The DFT code and BoltzTraP2 26.3.1"}, "notes": ["A carrier's mass is the harmonic mean over directions.", "The distance to the next band is the least at one k-point, among the states within 0.1 eV of the edge.", "The masses are averaged over magnetic domains.", "The moments are held in their order, which a real crystal may have lost at 300 K. Another order, even of nearly the same energy, can halve or double a heavy mass.", "Values are capped at 50 mₑ. A heavier mass is only rough, and the interpolation's noise can make it far too light.", "These masses can depend strongly on the U, and with the same U two codes differed by a quarter in one of our tests. Real carriers in such a crystal may hop as small polarons, which are left out.", "The remaining notes are on the crystal's structure and ground state.", "r²SCAN binds monovalent Cu in oxides too weakly against divalent Cu and the metal, by about 0.1 eV for each Cu atom in our test against measurement. So it makes Cu₂O unstable against CuO and Cu, though the real one is stable.", "In our tests on oxides, the gap in r²SCAN with a U missed measured ones by 0.5 eV on average, and was about as often too wide as too narrow.", "r²SCAN+U can choose the wrong magnetic order, or give one to a crystal that really has none."], "caution": "Some of these results are doubtful; see the notes after them.", "structure": {"cell": {"a": 4.891, "b": 5.855, "c": 10.018, "beta": 95.84}, "sites": [["Cu", "2e", 0.1442, 0.25, 0.1925], ["Co", "2e", 0.4416, 0.25, 0.7055], ["P", "2e", 0.6059, 0.25, 0.4005], ["P", "2e", 0.9538, 0.25, 0.8917], ["O", "2e", 0.2533, 0.25, 0.8732], ["O", "2e", 0.2889, 0.25, 0.3652], ["O", "2e", 0.6562, 0.25, 0.552], ["O", "2e", 0.9056, 0.25, 0.041], ["O", "4f", 0.2233, 0.5554, 0.1816], ["O", "4f", 0.2716, 0.5369, 0.6623]], "relaxed_in": "r²SCAN+U (U = 2.3 eV on Co)", "starting_structure": "a calculated one from the Alexandria database"}, "values": {"electron_mass_mₑ": 1.1, "electron_masses_by_direction_mₑ": {"along b": 0.39, "at 10° from [101]": 7.6, "at 28° from [10−1]": "over 50"}, "electron_density_of_states_mass_mₑ": 4.4, "effective_density_of_conduction_states_at_300_K_per_cm3": 2.3e+20, "distance_to_the_next_conduction_band_of_its_spin_eV": 0.39, "hole_mass_mₑ": 6.2, "hole_masses_by_direction_mₑ": {"along b": 2.3, "along [10−1]": 36, "at 25° from the normal to the bc plane": "over 50"}, "hole_density_of_states_mass_mₑ": 8.9, "effective_density_of_valence_states_at_300_K_per_cm3": 6.6e+20, "distance_to_the_next_valence_band_of_its_spin_eV": 0.01}, "ground_state": {"method": "r²SCAN+U", "program": "dft", "energy_above_hull_meV_per_atom": 77, "magnetic_order": "antiferromagnetic", "kind_of_order_is_decided_in_this_method": false}, "notes_on_the_results": {"notes": ["Electrons: 0.39 mₑ along b, 7.56 at 10° from [101] and 190 at 28° from [10−1], with a harmonic mean of 1.12. Their density-of-states mass, with all bands and valleys, is 4.35 mₑ. At the edge's own wavevector, the next band of its spin lies 0.46 eV higher. Among the states within 0.1 eV of the edge, that vertical distance falls to about 0.39 eV.", "Holes: 2.27 mₑ along b, 35.6 along [10−1] and 84 at 25° from the normal to the bc plane, with a harmonic mean of 6.23. Their density-of-states mass, with all bands and valleys, is 8.89 mₑ. At the edge's own wavevector, the next band of its spin lies 0.19 eV lower. Among the states within 0.1 eV of the edge, that vertical distance falls to about 0.01 eV.", "The gap of these bands, 0.38 eV, is well under HSE06's, 1.37, but HSE06 can overstate the gaps of such compounds, so either may be the nearer.", "The real crystal may be a metal, without these band edges.", "The magnetic cell is twice as large as the crystal's primitive cell. That folds the bands, so the next band can be the same one, brought from another wavevector."], "on_the_method": {"known_error": "We have no test on magnets or on bands as narrow as its holes', whose masses depend strongly on the functional and the U, and whose real carriers often hop as small polarons."}}, "run_times": {"this_property": ["r²SCAN+U single point with band energies, 10 runs (48 atoms, 75 k-points, spin-polarised): from 90 s (bands at 51 k-points) to 3.0 min (bands at 160 k-points) on 16 vCPUs (AMD EPYC), summing to 25 min.", "BoltzTraP2, band interpolation and Boltzmann transport (48 atoms, 20 bands, 634 irreducible k-points): 36 s on 4 vCPUs (AMD EPYC).", "Together these used 6.8 vCPU-hours."]}}